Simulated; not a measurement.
{"formula": "AgCrTiS4", "space_group": "P2/m", "property": "magnetocrystalline anisotropy and orbital moments", "method": {"name": "r²SCAN with spin–orbit coupling, in the projected form, by second variation", "program": "dft", "known_error": "On insulators with first-row d³ or high-spin d⁵ ions in our tests, it missed the measured anisotropy by up to 0.35 meV per magnetic atom. On eight of those in the DFT code, second variation missed by up to 0.13 meV, which was half of that crystal's measured value, and gave the wrong sign for one with a tiny anisotropy. r²SCAN has no unique form for spins that can tilt. On 60 random magnets with small cells, in the DFT code but with older PAW data and coarser k-meshes, the spin–orbit part in its multicollinear form, which we trust less, differed from the projected form's by a median of 21%, and had the other sign for 6. In the projected form, second variation came within 10% of self-consistent runs for 56 of the 58 of those that had both."}, "notes": ["The anisotropy is for 0 K, and includes the dipolar energy. We haven't tested the orbital moments against measurements.", "An element's sites are numbered as they come in the structure.", "The remaining notes are on the crystal's structure and ground state.", "r²SCAN can choose the wrong magnetic order, or give one to a crystal that really has none."], "caution": "Some of these results are doubtful; see the notes after them.", "structure": {"cell": {"a": 5.958, "b": 3.479, "c": 6.441, "beta": 91.89}, "sites": [["Ag", "1a", 0, 0, 0], ["Cr", "1c", 0, 0, 0.5], ["Ti", "1h", 0.5, 0.5, 0.5], ["S", "2m", 0.3272, 0, 0.2854], ["S", "2n", 0.172, 0.5, 0.713]], "relaxed_in": "r²SCAN", "starting_structure": "a calculated one from the Materials Project"}, "values": {"anisotropy_constant_MJ_per_m3": 0.01, "anisotropy_energy_meV_per_magnetic_atom": 0.0084, "easy_axis": "b", "hard_axis": "[1 0 0.08]", "direction_is_clear_of_the_known_error": false, "orbital_moments_μB": {"spins along b": {"Cr": -0.018}, "spins along [−0.05 0 1]": {"Cr": -0.018}}}, "ground_state": {"method": "r²SCAN", "program": "dft", "energy_above_hull_meV_per_atom": 13, "magnetic_order": "antiferromagnetic"}, "notes_on_the_results": {"notes": ["In the calculated order, spins are parallel out to 3.48 Å, and opposed in all of the Cr–Cr pairs at 5.96 Å and in all at 6.44 Å. The real crystal's pattern can be another.", "Spin–orbit coupling is added to the collinear state by second variation. In r²SCAN the spin moments within atomic spheres are Cr ±2.70, S2 ±0.03 μB. Without spin–orbit coupling, and on a rough k-mesh, the gap is about 0.3 eV.", "The easiest direction comes out as b. Spins along [−0.05 0 1] cost 0.0084 meV per magnetic atom more, and along [1 0 0.08], the hardest, 0.0568. The barrier between the first two is K = 0.0101 MJ/m³, to within about 0.0005 from the k-points and their smearing. K is less than semilocal functionals usually miss by in an insulator, so which direction is easier isn't settled.", "In meV per magnetic atom, the energy along [−0.05 0 1] less that along b is made of −0.0283 from spin–orbit coupling in second variation and +0.0367 from the dipolar fields between the atoms (without a sample's shape). Half the change in each element's spin–orbit energy is Ag −0.0070, Cr −0.0240, Ti +0.0018, S +0.0005. That splits what two elements cause together equally between them, and would add up to the first part if second order were exact.", "Orbital moments are means over a site's atoms, projected on orthogonalised (Löwdin) atomic orbitals, in second variation, and positive where parallel to the atom's spin.", "The dipolar part is summed over the spin density of the run without spin–orbit coupling. It leaves out each atom's field on itself, taking an atom to be all the points that lie nearest to it. With touching spheres as the atoms, it would be +0.0358 meV per magnetic atom, in place of +0.0367.", "In its projected form, r²SCAN sees the spin density only along the direction that is being tested, so a tilt of the spins away from that direction has no exchange field.", "The finest k-mesh has 576 points, with a smearing of 0.05 eV. The directions are compared by their free energies at that smearing. The PAW data and the cutoff, of 528 eV, are the defaults of the DFT code.", "The remaining notes are on the crystal's structure and ground state.", "Another structure of this formula, one from the Materials Project in space group I2_12_12_1, lies 9 meV per atom below the crystal.", "Calculated moments can open a gap as narrow as this crystal's in one that is really a metal, as r²SCAN's do in TaSe₂, though a real gap may also be wider."]}, "run_times": {"this_property": ["r²SCAN single point (14 atoms, 72 k-points, spin-polarised): 18 s on 4 vCPUs (Intel Xeon).", "NumPy and SciPy, dipolar sum over the spin density: 8 s on 4 vCPUs (Intel Xeon).", "r²SCAN single point with force-theorem magnetic anisotropy, continued from the converged state (14 atoms, 72 k-points, 576-point k-mesh for the non-self-consistent bands, spin-polarised): 6.6 min on 4 vCPUs (Intel Xeon).", "Together these used 28 vCPU-minutes."]}}